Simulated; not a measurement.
{"formula": "Mg2Ni2In3", "space_group": "C2/m", "property": "optical response and colour of a metal", "method": {"name": "r²SCAN", "program": "dft", "known_error": "In our tests on 21 metals, its reflectance near 633 nm missed the measured one by 4 percentage points in the median, but by 19 to 28 in copper, TiN and AuAl₂, and in an earlier test by 38 in VN."}, "notes": ["The spectrum is that of independent particles, without local fields or spin–orbit coupling. The free electrons' damping isn't calculated, but taken as 0.1 eV. The transitions between bands are smeared by 0.1 eV, and their lifetimes, which would smooth peaks and dips, are left out.", "A reflectance is a flat surface's at normal incidence, and the colour is that of its mirror reflection in daylight. They and ε are means over polarisations. The film is free-standing and has that mean ε, and the sunlight is AM1.5G. The sphere is far smaller than the wavelength, and a value for a range is a mean over photon energy. The dip is the lowest clear local minimum from 390 to 750 nm, and its place is only rough.", "The lowest plasmon is taken as the first energy at which ε₁ rises through zero with an ε₂ under 2, or under 5 if that zero is sharp. The strongest peak of energy loss can lie far higher. Over 8 eV ε₁ often grazes zero, so the plasmon can be many eV wide, and another zero could have counted. Its energy hasn't been tested against measurement."], "structure": {"cell": {"a": 9.693, "b": 4.185, "c": 6.939, "beta": 111.79}, "sites": [["Mg", "4i", 0.3415, 0, 0.1858], ["Ni", "4i", 0.3721, 0, 0.8072], ["In", "2a", 0, 0, 0], ["In", "4i", 0.1362, 0, 0.4593]], "relaxed_in": "r²SCAN", "starting_structure": "a calculated one from the Alexandria database"}, "values": {"unscreened_plasma_energy_of_free_electrons_eV": 5.16, "least_unscreened_plasma_energy_over_polarisations_eV": 4.06, "polarisation_of_plasmon_and_onset": "in the direction in which the crystal conducts best", "lowest_plasmon_eV": 12.58, "interband_onset_eV": null, "reflectance_percent": {"450 nm": 59, "550 nm": 57, "633 nm": 60, "650 nm": 61}, "permittivity_at_633_nm": {"ε1": -4.9, "ε2": 22}, "dip_in_reflectance": {"wavelength_nm": 520, "reflectance_percent": 55}, "interband_ε2": {"0.5 eV": 49, "0.75 eV": 36, "1 eV": 30, "1.25 eV": 28, "1.5 eV": 25, "2 eV": 21, "3 eV": 16, "5 eV": 5.3}, "plasmonic_quality_−ε1/ε2_at_633_nm": 0.22, "colour_CIELAB": {"L*": 80, "a*": 3, "b*": -1, "C*": 3}, "sunlight_absorbed_by_an_opaque_piece_percent": 37, "daylight_through_a_10_nm_film_percent": 22, "width_of_hyperbolic_range_eV": 0.0, "absorption_of_a_small_sphere_in_water_um2_per_um3": {"400 to 700 nm": 14, "700 to 1350 nm": 4.9}, "mean_interband_ε2_from_800_to_2500_nm": 32}, "ground_state": {"method": "r²SCAN", "program": "dft", "energy_above_hull_meV_per_atom": 29, "magnetic_order": "none"}, "notes_on_the_results": {"notes": ["The free electrons' plasma energy is 5.16 eV (6.3 along b, 4.9 nearly perpendicular to the ab plane and 4.1 at 8° from a). The plasmon is given for light polarised in the direction in which the crystal conducts best. With the transitions between bands, the lowest plasmon lies at 12.58 eV, where that polarisation's ε₁ rises through zero and ε₂, with the free electrons' part, is 0.51.", "For light polarised in the direction in which the crystal conducts best, the ε₂ of the transitions between bands is already over 1 at 0.3 eV, the lowest energy that is looked at, so no onset is given. A clear window, in which it stays under 1 just above the plasmon, is looked for only where the plasmon lies under 5 eV.", "At 633 nm, depending on the polarisation, the reflectance runs from 59 to 62%, a contrast of 3 points.", "The absorption of a small sphere of it in water has no strong, clear peak between 0.5 and 5 eV, but rises to 91 μm² per μm³ by 5 eV. The sphere's plasmon needs ε₁ near −3.5 and a small ε₂.", "From 1.35 eV to 1.69 eV, ε₁ is negative for one polarisation and positive for another, and that is the widest of several such stretches. But to count as hyperbolic it has to be larger in size than ε₂ in both, and no such range is 0.05 eV wide. Within that stretch it comes nearest at 1.48 eV, where ε is −9.9 + 21i along b and 3.3 + 30i at 38° from c."]}, "run_times": {"this_property": ["r²SCAN single point with independent-particle optics (7 atoms, 480 k-points, 240-point k-mesh for the optics, 98 bands, k·p interpolation between the k-points): 2.0 min on 4 vCPUs (AMD EPYC)."]}}